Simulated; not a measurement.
{"formula": "W2NiP3", "space_group": "C2/m", "property": "electric field gradients and quadrupole couplings", "method": {"name": "r²SCAN", "program": "our DFT code", "known_error": "In our tests on 74 crystals, 83 quadrupole couplings of various elements lay typically 10% from the measured ones, and within 25% four times in five, though small ones can be far off."}, "notes": ["The gradients are for atoms at rest. Vzz is the tensor's principal value of largest size. A coupling is the size of eQVzz/h, for the isotope's tabulated quadrupole moment Q (Stone, IAEA, INDC(NDS)-0833, 2021). A site's number counts its element's sites in the structure's order.", "Spin–orbit coupling is left out, which can move the gradients at and beside W. In our tests it moved some heavy elements' by next to nothing, and Bi's in Bi₂Se₃ by over half.", "We haven't compared a gradient at W1 and W2 with measurement, so the known error doesn't cover it."], "caution": "Some of these results are doubtful; see the notes after them.", "values": {"sites": {"W1": {"Vzz_1e21_V_per_m2": 16.3, "asymmetry": 0.19}, "W2": {"Vzz_1e21_V_per_m2": 14.0, "asymmetry": 0.86}, "Ni1": {"Vzz_1e21_V_per_m2": -2.04, "asymmetry": 0.07, "Vzz_axis": "at 57° to its shortest bond (to P)", "isotope": "61Ni", "quadrupole_coupling_size_MHz": 7.98, "highest_NQR_line_MHz": 3.99}, "Ni2": {"Vzz_1e21_V_per_m2": -1.92, "asymmetry": 0.82, "Vzz_axis": "at 19° to its shortest bond (to P)", "isotope": "61Ni", "quadrupole_coupling_size_MHz": 7.52, "highest_NQR_line_MHz": 4.16}, "P1": {"Vzz_1e21_V_per_m2": -4.9, "asymmetry": 0.92}, "P2": {"Vzz_1e21_V_per_m2": -2.87, "asymmetry": 0.29}, "P3": {"Vzz_1e21_V_per_m2": -1.03, "asymmetry": 0.03}}}, "structure": {"cell": {"a": 12.58, "b": 3.267, "c": 8.472, "beta": 105.17}, "sites": [["W", "4i", 0.1747, 0, 0.8753], ["W", "4i", 0.3226, 0, 0.6314], ["Ni", "2a", 0, 0, 0], ["Ni", "2d", 0, 0.5, 0.5], ["P", "4i", 0.0192, 0, 0.3101], ["P", "4i", 0.3185, 0, 0.3448], ["P", "4i", 0.3746, 0, 0.9368]], "relaxed_in": "r²SCAN", "starting_structure": "a calculated one from the Materials Project"}, "ground_state": {"method": "r²SCAN", "program": "our DFT code", "energy_above_hull_meV_per_atom": 45, "magnetic_order": "none"}, "notes_on_the_results": {"notes": ["By Löwdin's projections, Ni1's d orbitals hold 8.86 electrons, and dxy + dx²−y² − (dxz + dyz)/2 − dz² is +0.09, with z along the axis of Vzz; Ni2's d orbitals hold 8.84 electrons, and dxy + dx²−y² − (dxz + dyz)/2 − dz² is +0.01, with z along the axis of Vzz. These counts move charge from anions to cations, so they compare only between sites with like neighbours, and to about 0.03 electron. A positive imbalance makes Vzz more positive, but uneven p orbitals, which aren't counted, often outweigh it.", "The gradient at Ni1 and Ni2 is less sure than the known error says. In our repeats of gradients over 0.3 × 10²¹ V/m² that passed our other checks, our DFT code's and VASP's sizes differed by over a quarter at 17 of 48 sites of Ni and 12 of 44 of Ir, against 4% of all others.", "At W1, W2, P1, P2 and P3, a coarser mesh of k-points may change the gradient by up to a quarter, or by 0.04 × 10²¹ V/m² where it is small.", "Where the asymmetry is near 1, Vzz's sign and axis say little."]}, "run_times": {"this_property": ["Our DFT code, r²SCAN single point with electric field gradients, 2 runs (12 atoms): 16 s (576 k-points) and 40 s (1,152 k-points) on 16 vCPUs (Intel Xeon).", "Our DFT code, r²SCAN single point (12 atoms, 576 k-points): 13 s on 16 vCPUs (AMD EPYC).", "Together these used 18 vCPU-minutes."]}}